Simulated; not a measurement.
{"material": "amorphous Ti₆₀Si₂₀La₁₄Hf₆ oxide", "nominal_atomic_percent": {"Hf": 2.05, "La": 4.78, "O": 65.87, "Si": 6.83, "Ti": 20.48}, "how_its_cells_were_made": "The learned potential PET-MAD-S 1.6 cooled 6 melts of about 99 atoms (starting temperature 2900 to 3600 K) at 64 to 79 K/ps, with its pressure corrected to DFT's, to 45% of their starting temperature, and then to 300 K in a few ps. VASP, in r²SCAN+rVV10 without spin, then relaxed each glass's atoms and volume at 0 K. Springs kept the hot anions from pairing. So fast a quench leaves more disorder than a real glass has, and the composition may really crystallise or unmix.", "cell": "Number 4 of 6. One cell's values scatter about the glass's.", "atoms_in_the_cell": {"Hf": 2, "La": 4, "O": 64, "Si": 7, "Ti": 20}, "structure": {"method": "A learned potential's quench, last relaxed in r²SCAN+rVV10 by our DFT code.", "cubic_cell_side_angstrom": 10.683, "positions_angstrom": {"Hf": [[0.92, 9.94, 7.4], [10.5, 5.78, 7.1]], "La": [[5.28, 9.3, 5.81], [4.08, 2.17, 0.68], [2.66, 6.65, 5.5], [10.07, 5.94, 3.0]], "O": [[5.82, 6.93, 2.62], [3.18, 3.22, 2.68], [9.64, 10.04, 5.1], [0.25, 3.59, 3.28], [4.06, 7.65, 7.13], [1.34, 8.98, 5.56], [6.35, 6.86, 8.33], [0.4, 10.2, 1.26], [10.3, 7.44, 0.82], [7.14, 9.14, 4.37], [0.52, 1.09, 6.45], [6.33, 4.02, 4.77], [5.74, 3.26, 10.03], [1.57, 5.81, 1.93], [4.51, 8.19, 9.64], [8.5, 6.42, 6.97], [4.95, 9.43, 1.27], [4.26, 0.21, 9.85], [8.16, 5.93, 4.39], [9.11, 9.8, 10.59], [10.54, 2.12, 9.24], [2.55, 3.8, 0.16], [8.16, 10.23, 2.22], [8.15, 3.9, 9.96], [8.35, 3.83, 2.11], [9.93, 3.89, 7.75], [5.67, 4.08, 1.76], [3.89, 6.15, 0.93], [2.97, 0.1, 2.01], [1.18, 10.21, 9.39], [1.82, 7.22, 10.24], [3.92, 4.48, 6.24], [7.9, 1.64, 7.22], [9.52, 1.45, 3.45], [8.8, 7.52, 9.33], [1.79, 5.28, 7.41], [0.03, 8.51, 3.24], [1.12, 1.89, 1.57], [7.03, 1.09, 4.83], [4.61, 2.04, 5.11], [5.37, 2.41, 7.56], [6.65, 9.77, 10.05], [9.67, 2.86, 5.63], [10.57, 4.0, 0.78], [2.94, 10.56, 7.23], [3.07, 2.49, 8.53], [6.05, 6.9, 5.39], [9.16, 1.53, 0.68], [10.59, 5.61, 9.29], [6.5, 1.6, 1.32], [0.37, 7.86, 7.82], [2.62, 8.21, 1.89], [8.42, 7.65, 2.44], [5.74, 0.02, 7.61], [9.67, 0.04, 8.19], [1.07, 0.24, 3.77], [7.45, 1.32, 9.55], [4.06, 9.11, 3.87], [7.1, 4.09, 7.15], [3.75, 5.37, 3.88], [7.62, 8.94, 7.41], [1.94, 2.98, 5.12], [4.16, 5.58, 8.81], [0.37, 6.08, 5.23]], "Si": [[4.73, 7.06, 8.48], [5.06, 9.53, 10.33], [3.71, 9.32, 2.33], [1.38, 0.42, 2.15], [7.84, 7.46, 8.07], [0.35, 9.54, 4.43], [2.43, 6.87, 0.99]], "Ti": [[7.67, 0.32, 0.58], [9.82, 1.98, 7.34], [6.85, 2.96, 8.61], [9.96, 3.88, 9.71], [7.15, 7.41, 3.73], [0.28, 2.19, 4.7], [4.75, 5.54, 2.37], [7.04, 3.33, 0.87], [9.62, 8.88, 1.6], [0.03, 7.36, 9.65], [9.74, 2.66, 2.07], [4.03, 0.99, 8.1], [7.48, 10.64, 8.21], [7.05, 5.44, 5.78], [3.24, 4.3, 7.9], [10.43, 0.36, 10.05], [1.7, 3.9, 1.65], [6.29, 2.53, 5.8], [3.56, 3.43, 4.59], [8.22, 0.02, 4.06]]}}, "density": {"method": "The volume that VASP's r²SCAN+rVV10 gave after the learned potential's quench.", "known_error": "It was 4% from the measured density (root mean square) in 45 oxide glasses and dense films.", "g_per_cm3": 4.21}, "thermal_conductivity": {"method": "Calculated by the harmonic theory of Allen and Feldman, in r²SCAN+rVV10 without spin, by our plane-wave PAW DFT code. That relaxed the cell's atoms again at its volume, to 0.003 eV/Å, and found its force constants by perturbation theory, at 500 eV and Γ. They were interpolated to 4×4×4 wavevectors, with the long-ranged forces of the Born charges. A mode's diffusivity sums its couplings to the others by the heat flux, and we gave that sum's delta function a Gaussian's standard deviation of 1.3 meV, which is four spacings of the lower half of the modes. The modes have Bose–Einstein statistics, and the structure is frozen at every temperature. Anharmonicity, the long free paths of sound waves, any electrons' heat and a film's interfaces are left out.", "known_error": "It usually reads low, and it failed its check on films. For about 55 bulk oxide glasses at room temperature, it gave a median 0.8 of the measured value, and 0.65 to 1.1 for eight in ten. About a quarter of those were measured as diffusivities, which we multiplied by our own heat capacities. For 19 oxide and nitride films the median was 0.8 too, but that range was 0.5 to 1.6, and it predicted the changes between one laboratory's films no better than assuming none. In–Zn and In–Ga–Zn oxides read 0.45 to 0.75, and no oxide of Hf or Zr could be checked. Other temperatures are nearly unchecked, and the cold values can be much lower still, as Si₃N₄'s was at 100 K.", "at_300_k_w_per_m_k": 0.914, "along_x_y_and_z_at_300_k_w_per_m_k": [0.925, 0.875, 0.941], "by_temperature_w_per_m_k": {"100 K": 0.43, "150 K": 0.611, "200 K": 0.744, "250 K": 0.842, "300 K": 0.914, "400 K": 1.01, "500 K": 1.06, "600 K": 1.09}}, "dielectric_response": {"method": "Perturbation theory in r²SCAN+rVV10 by our DFT code, on a shifted 2×2×2 mesh, with the ions' part from the harmonic modes at Γ. One soft mode can dominate that part in a cell.", "known_error": "These weren't themselves checked against measurements. In 356 oxide cells both constants were a median 2% above those of a method in VASP, whose static constant erred by about 25% against measured oxides. That one was 1.6 to 1.8 times too high for five of nine films with much La or Zr, and only 0.4 to 0.6 of the four highest measured constants, those of Nb₂O₅, SrTa₂O₆, LaLuO₃ and a bismuth borate.", "electronic_dielectric_constant": 4.33, "static_dielectric_constant": 19.7, "mean_born_charges_e": {"Hf": 5.4, "La": 4.36, "O": -2.36, "Si": 3.72, "Ti": 4.83}}, "run_times": ["r²SCAN+rVV10 relaxation, perturbation theory with a field and Allen–Feldman sums in our DFT code (97 atoms): 616 s on 16 vCPUs (AMD EPYC)."]}